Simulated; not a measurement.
{"formula": "KInSe2", "space_group": "C2/c", "property": "relaxed structure and ground state", "method": {"name": "r²SCAN", "program": "ABINIT 10.8.3", "in_general": "The crystal is relaxed with density functional theory in ABINIT, a plane-wave PAW code, using r²SCAN, a meta-GGA functional, with spin. DFT starts from a learned potential's guess (PET-MAD or PET-OMat) where that lies near the starting structure, and from the starting structure too where the guess goes far. A few collinear magnetic orders are tried wherever a moment survives, and the relaxation keeps the starting symmetry unless such an order lowers it. All this is at 0 K, for perfectly ordered crystals, without zero-point energy, spin–orbit coupling, a Hubbard U or long-range dispersion forces. ABINIT's PAW files are the JTH set, which was made with PBE."}, "structure": {"cell": {"a": 11.546, "b": 11.551, "c": 15.736, "beta": 100.53}, "sites": [["K", "8f", 0.0329, 0.1859, 0.3851], ["K", "8f", 0.2178, 0.4376, 0.1205], ["In", "8f", 0.1005, 0.1888, 0.6555], ["In", "8f", 0.1476, 0.437, 0.844], ["Se", "4e", 0, 0.4244, 0.25], ["Se", "4e", 0, 0.9492, 0.25], ["Se", "8f", 0.0494, 0.3133, 0.9477], ["Se", "8f", 0.2001, 0.0614, 0.5536], ["Se", "8f", 0.2376, 0.1872, 0.2502]], "relaxed_in": "r²SCAN", "starting_structure": "a measured one from the Crystallography Open Database", "before_relaxation": {"space_group": "C2/c", "cell": {"a": 11.414, "b": 11.41, "c": 15.586, "beta": 100.6}, "sites": [["K", "8f", 0.0329, 0.1867, 0.3866], ["K", "8f", 0.2174, 0.4385, 0.1175], ["In", "8f", 0.1005, 0.1884, 0.656], ["In", "8f", 0.1477, 0.4368, 0.8438], ["Se", "4e", 0, 0.425, 0.25], ["Se", "4e", 0, 0.9499, 0.25], ["Se", "8f", 0.0493, 0.3126, 0.9466], ["Se", "8f", 0.2007, 0.0619, 0.5547], ["Se", "8f", 0.2372, 0.1881, 0.2497]]}}, "values": {"volume_Å3_per_atom": 32.24, "density_g_per_cm3": 4.02, "formation_energy_eV_per_atom": -1.111, "band_gap_eV": 2.05, "least_direct_gap_eV": 2.05, "magnetic_order": "none"}, "measured": ["Measured at an unlisted temperature: a = 11.414 Å, b = 11.410 Å, c = 15.586 Å and β = 100.60° (Hua Hsueh Hsueh Pao 58, 1005, 2000; COD 1526917). The relaxed volume is 3.4% larger. In the measured cell, the relaxed fractional coordinates put every atom within 0.05 Å of its measured place."], "notes_on_the_results": {"notes": ["Relaxed KInSe₂: space group C2/c, 32 atoms in the primitive cell, 32.24 Å³ per atom, 4.02 g/cm³", "Neighbours: K1 has 6 Se at 3.30 to 3.46 Å [distorted KSe₆ trigonal prism]. K2 has 6 Se at 3.36 to 3.52 Å [distorted KSe₆ trigonal prism; 2 more Se at 4.21 to 4.22 Å]. In1 and In2 have 4 Se at 2.58 to 2.60 Å [InSe₄ tetrahedron, angles 104 to 113°]. Se1, Se2 and Se5 have 2 In at 2.59 to 2.60 Å (104° apart) and 4 K at 3.44 to 3.52 Å. Se3 and Se4 have 2 In at 2.58 to 2.59 Å (103 to 105° apart) and 2 K at 3.30 to 3.38 Å.", "Formation energy: −1.111 eV per atom, from bcc K (space group Im-3m), fcc In (space group Fm-3m) and trigonal Se (space group P3_121).", "Magnetism: no moments survive from a start with parallel spins.", "Band gap (r²SCAN): 2.05 eV, direct, at Γ. The valence bands are as high at a point near k = (0.17, 0.16, −0.13), to within 0.01 eV. Here k is in the reciprocal axes of the conventional cell."]}, "run_times": {"this_calculation": ["The learned potential PET-MAD, first guess at the structure, which DFT may not use (32 atoms): 15 s on 4 vCPUs (AMD EPYC).", "ABINIT, r²SCAN single point, 2 runs (32 atoms): 14 min (9 k-points, spin-polarised, light settings) and 17 min (24 k-points) on 16 vCPUs (AMD EPYC).", "The learned potential PET-OMat, finite-difference Hessian to precondition DFT's relaxation (32 atoms): 13 s on 4 vCPUs (AMD EPYC).", "ABINIT, r²SCAN relaxation (32 atoms, 9 k-points, 3 steps): 23 min on 16 vCPUs (AMD EPYC).", "ABINIT, r²SCAN single point with band energies (32 atoms, 12 k-points, bands at 71 k-points): 38 min on 16 vCPUs (AMD EPYC).", "Together these used 25 vCPU-hours."]}}